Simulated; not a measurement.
{"formula": "RhPd9Cu2", "space_group": "P4/mmm", "property": "magnetocrystalline anisotropy and orbital moments", "method": {"name": "r²SCAN with spin–orbit coupling, in the projected form, by second variation, summed by tetrahedra, without the spins' canting", "program": "dft", "known_error": "On 20 ferromagnetic metals in our tests, given their measured structures and orders, it had the measured easy direction for 16 and the anisotropy constant within a factor of two for 10, but another order can reverse its sign. r²SCAN has no unique form for spins that can tilt. On 60 random magnets with small cells, in the DFT code but with smearing, older PAW data and coarser k-meshes, the spin–orbit part in its multicollinear form, which we trust less, differed from the projected form's by a median of 21%, and had the other sign for 6."}, "notes": ["The anisotropy is for 0 K, and includes the dipolar energy. We haven't tested the orbital moments against measurements.", "An element's sites are numbered as they come in the structure.", "The remaining notes are on the crystal's structure and ground state.", "r²SCAN can give a metal moments that are too large, or that the real one lacks, and can choose the wrong order."], "caution": "Some of these results are doubtful; see the notes after them.", "values": {"anisotropy_constant_MJ_per_m3": 0.076, "anisotropy_energy_meV_per_magnetic_atom": 0.082, "easy_axis": "c", "direction_is_clear_of_the_k_point_error": false, "spin_magnetisation_T": 0.3, "orbital_moments_μB": {"spins along c": {"Rh": 0.108, "Pd1": 0.047, "Pd2": 0.029, "Pd3": 0.032, "Pd4": 0.044, "Cu": 0.002}, "spins along a": {"Rh": 0.123, "Pd1": 0.048, "Pd2": 0.028, "Pd3": 0.036, "Pd4": 0.041, "Cu": 0.002}}}, "structure": {"cell": {"a": 3.857, "c": 11.586}, "sites": [["Rh", "1a", 0, 0, 0], ["Pd", "1c", 0.5, 0.5, 0], ["Pd", "2e", 0, 0.5, 0.5], ["Pd", "2h", 0.5, 0.5, 0.3347], ["Pd", "4i", 0, 0.5, 0.1698], ["Cu", "2g", 0, 0, 0.3359]], "relaxed_in": "r²SCAN", "starting_structure": "a calculated one from the Alexandria database"}, "ground_state": {"method": "r²SCAN", "program": "dft", "energy_above_hull_meV_per_atom": 29, "magnetic_order": "ferromagnetic"}, "notes_on_the_results": {"notes": ["Spin–orbit coupling is added to the collinear state by second variation. In r²SCAN the spin moments within atomic spheres are Rh 1.26, Pd1 0.42, Pd2 0.28, Pd3 0.31, Pd4 0.41, Cu 0.04 μB. The magnetic atoms are taken to be those of Rh.", "The easy axis comes out as c. Spins at right angles to it, along a, cost 0.082 meV per magnetic atom more, so K = 0.076 MJ/m³, to within about 0.054 from the k-points and how they are summed. K is too near its error, so which direction is easier isn't settled.", "In meV per magnetic atom, the energy along a less that along c is made of −0.017 from spin–orbit coupling in second variation with smearing, +0.108 from removing the smearing and −0.008 from the dipolar fields between the atoms (without a sample's shape). Half the change in each element's spin–orbit energy is Rh −0.039, Pd +0.087, Cu +0.010. That splits what two elements cause together equally between them, and would add up to the first part if second order were exact. Here the shares add up to +0.058, which is far from it, so they are at best a rough guide to which element causes the anisotropy.", "Orbital moments are means over a site's atoms, projected on orthogonalised (Löwdin) atomic orbitals, in second variation, and positive where parallel to the atom's spin.", "The anisotropy field 2|K|/M would be 0.65 T and the hardness 1.04, but no field, magnetic hardness or energy product is given as a value, since K's sign isn't settled.", "The elements' parts add up to far more than the first part, as second order isn't enough, so second variation may be far off a self-consistent result.", "The dipolar part is summed over the spin density of the run without spin–orbit coupling. It leaves out each atom's field on itself, taking an atom to be all the points that lie nearest to it.", "In its projected form, r²SCAN sees the spin density only along the direction that is being tested, so a tilt of the spins away from that direction has no exchange field. Symmetry lets the spins cant when they lie along some of these directions. The projected form leaves out the energy of that canting, which can exceed the whole anisotropy, and reverse its sign.", "By the DFT code's own check, second variation's spin–orbit part may be off even in sign, through terms of higher order in the coupling or too coarse a k-mesh.", "The finest k-mesh has 7,776 points. The directions' energies are summed on it by tetrahedra, which have no smearing but converge more slowly with the k-mesh. The density, the spin and orbital moments and the elements' shares have a Gaussian smearing of 0.1 eV. The PAW data and the cutoff, of 495 eV, are the defaults of the DFT code.", "The remaining notes are on the crystal's structure and ground state.", "The ground state leaves out spin–orbit coupling, which is strong on Rh, and can change or remove the moments, and with them the order and any gap."]}, "run_times": {"this_property": ["r²SCAN single point (12 atoms, 288 k-points, spin-polarised): 33 s on 8 vCPUs (Intel Xeon).", "NumPy and SciPy, dipolar sum over the spin density: 6 s on 8 vCPUs (Intel Xeon).", "r²SCAN single point with force-theorem magnetic anisotropy, continued from the converged state, 2 runs (12 atoms, 288 k-points, spin-polarised): 4.8 min (2,304-point k-mesh for the non-self-consistent bands) and 12 min (7,776-point k-mesh for the non-self-consistent bands) on 8 vCPUs (Intel Xeon).", "Together these used 2.3 vCPU-hours."]}}